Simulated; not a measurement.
{"formula": "ZnGa4As4S", "space_group": "R3m", "property": "vacancy", "of": {"defect": "Ga vacancy", "site": ["Ga", "3a", 0, 0, 0.3978], "charge": 0}, "method": {"name": "r²SCAN supercell, relaxed in a fixed cell", "program": "dft", "known_error": "In 25 pure metals the vacancy's energy was 0.3 eV from the measured one on average and up to 1.1 eV off, and five vacancies other than O's in compounds with a gap were 0.2 to 1.1 eV too low; no alloy or metallic compound was checked, and of magnetic compounds only two oxides, whose O vacancies were 0.3 and 0.9 eV too high."}, "notes": ["It is in a supercell of 70 atoms that repeats every 10.5 Å.", "In the compound the chemical potential of Ga is at most its element's, and wherever it is lower, the vacancy costs less by as much.", "This functional tends to spread holes that may really be localised, with a distortion and a deep level, and no starting structure was made to localise a single one.", "Only the neutral defect was calculated, though in a crystal with a gap a charged one may cost less.", "An element's sites are numbered in the order in which the structure lists them."], "caution": "Some of these results are doubtful; see the notes after them.", "structure": {"cell": {"a": 3.977, "c": 48.6}, "sites": [["Zn", "3a", 0, 0, 0], ["Ga", "3a", 0, 0, 0.1994], ["Ga", "3a", 0, 0, 0.3978], ["Ga", "3a", 0, 0, 0.6003], ["Ga", "3a", 0, 0, 0.7985], ["As", "3a", 0, 0, 0.1486], ["As", "3a", 0, 0, 0.5496], ["As", "3a", 0, 0, 0.7477], ["As", "3a", 0, 0, 0.9505], ["S", "3a", 0, 0, 0.3501]], "relaxed_in": "r²SCAN", "starting_structure": "a calculated one, made by putting other elements into a structure from the Materials Project or the Crystallography Open Database and relaxing it with the learned potential PET-OMat"}, "values": {"formation_energy_with_its_atom_put_in_its_element_eV": 3.06, "the_same_with_no_atom_moved_eV": 3.83, "element_as": "α-Ga (space group Cmce)", "change_of_net_moment_muB": null}, "ground_state": {"method": "r²SCAN", "program": "dft", "energy_above_hull_meV_per_atom": 22, "magnetic_order": "none"}, "notes_on_the_results": {"notes": ["Of the sites that DFT relaxed, the cheapest is Ga2.", "Relaxing moves the nearest atoms: 1 S by 0.07 Å inwards; 3 As by 0.25 Å inwards on average. The distances that shorten by 0.4 Å or more, to under 3.6 Å, are 3 As–As from 3.98 to 3.54 Å.", "It has no moment in this cell, where both spins share an odd number of electrons equally, though a lone vacancy would have at least one unpaired. The crystal's gap in r²SCAN is 1.04 eV, and the vacancy leaves 3.0 holes in the valence band or near it. Electrons or holes crowd the band of so small a cell, and an estimate of that, 0.43 eV, has been taken off the energy. Even so, the vacancy's energy can lie 0.5 eV from a lone one's.", "A learned potential (PET-OMat) gave DFT its first guesses, and found no other low minimum by pushing the atoms around this vacancy. 12 further starting structures for DFT, on three of the sites, had a new bond between two of the vacancy's anions, or one anion moved into the empty site. Those gave no clearly lower form. Also relaxed: Ga4 from its first guess, 0.20 eV higher (its largest move is As's 0.26 Å); Ga1 from its first guess, 0.46 eV higher (its largest move is As's 0.25 Å); Ga2 from a starting structure with bonded anions, 0.85 eV higher (its largest move is S's 1.06 Å and its shortest new contact is As–S at 2.40 Å); Ga1 from a starting structure with an anion in the empty site, 0.88 eV higher; Ga3, 0.89 eV higher; Ga4 from a starting structure with an anion in the empty site, 0.90 eV higher; Ga1 from a starting structure with an anion in the empty site, 1.21 eV higher; Ga4 from a starting structure with an anion in the empty site, 1.26 eV higher; Ga2 from a starting structure with an anion in the empty site, 1.53 eV higher.", "The remaining notes are on the crystal's structure and ground state.", "At its size, the gap in r²SCAN is typically 20 to 40% too narrow, by our tests, and can be under half the real one."]}, "run_times": {"this_property": ["The learned potential PET-OMat, relaxations of a supercell with a vacancy (69 atoms, 4 defect positions): 43 s on 16 vCPUs (AMD EPYC).", "r²SCAN relaxation in a fixed cell, 26 runs (4 k-points): from 34 s (69 atoms, 5 steps) to 98 s (69 atoms, spin-polarised, 6 steps) on 16 vCPUs (AMD EPYC), summing to 25 min.", "r²SCAN single point, 40 runs (69 atoms): from 16 s (4 k-points) to 2.7 min (12 k-points, spin-polarised) on 16 vCPUs (AMD EPYC), summing to 39 min.", "r²SCAN single point, 2 runs (10 atoms): 10 s (28 k-points) and 20 s (84 k-points) on 4 vCPUs (AMD EPYC).", "Together these used 17 vCPU-hours.", "Its runs, timed or not, include those on the perfect crystal, but not any shared ones behind its element's energy."]}}